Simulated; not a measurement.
{"formula": "Ti6V2Mo", "space_group": "P-1", "property": "magnetic moments under pressure", "method": {"name": "r²SCAN, from cells of slightly less and more volume with the shape and atoms relaxed, at 0 K", "program": "dft", "known_error": "In our tests of r²SCAN on three strongly magnetic metals, the net moment's fall with pressure was within 12% of the measured one in two of them, but three times too small in YFe₂, and in 29 crystals whose d ln m/d ln V was 1 or more, another meta-GGA found no magnetic order in half, and typically differed by a factor of two in the rest."}, "notes": ["The remaining notes are on the crystal's structure and ground state.", "r²SCAN can give a metal moments that are too large, or that the real one lacks, and can choose the wrong order."], "values": {"log_moment_slope_with_log_volume": 2.72, "hydrostatic_bulk_modulus_GPa": 119}, "structure": {"cell": {"a": 2.862, "b": 6.852, "c": 7.686, "alpha": 99.53, "beta": 90.56, "gamma": 98.47}, "sites": [["Ti", "2i", 0.1559, 0.6834, 0.1084], ["Ti", "2i", 0.2909, 0.0038, 0.6656], ["Ti", "2i", 0.4336, 0.3421, 0.2352], ["V", "2i", 0.101, 0.3384, 0.5564], ["Mo", "1a", 0, 0, 0]], "relaxed_in": "r²SCAN", "starting_structure": "a calculated one from the Alexandria database"}, "ground_state": {"method": "r²SCAN", "program": "dft", "energy_above_hull_meV_per_atom": 43, "magnetic_order": "antiferromagnetic"}, "notes_on_the_results": {"notes": ["With 2% less and more volume (steps of 0.02 in ln V), and the shape and atoms relaxed, in the same magnetic order, the pressure changes by +2.47 and −2.30 GPa, which is a bulk modulus of 119 GPa. Each 1% of volume changes a by 0.37%, b by 0.27% and c by 0.34%, and the angles too.", "The integral of the spin density's size, which is 0.75 μB per atom, changes by −5.49% when squeezed and by +5.37% when stretched, so d ln m/d ln V is 2.72."]}, "run_times": {"this_property": ["r²SCAN relaxation in a fixed cell, 9 runs (18 atoms, 324 k-points, spin-polarised): from 83 s (2 steps) to 11 min (5 steps) on 16 vCPUs, summing to 52 min."]}}